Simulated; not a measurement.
{"formula": "Tl3Y(PO4)2", "space_group": "P-3m1", "property": "relaxed structure and formation energy", "method": {"name": "r²SCAN", "program": "our DFT code", "known_error": "On oxides and halides in our tests, it missed measured formation enthalpies by 0.07 eV per atom and volumes by 1% on average. Its competing phases and elements may have used any of our builds. Put on one zero, their energies agreed within 0.13 meV per atom in nine of ten, but about one magnetic run in fifty ended in another state."}, "notes": ["A learned potential took the relaxation's first steps, and DFT finished it. No distortion of lower symmetry was looked for, except any that an order of spins or orbitals brings, so the crystal may be unstable against one.", "The values with spin–orbit coupling rest on a further run, with no atom moved. All the others leave it out. In our tests on six compounds, our DFT code and VASP differed by 0.01 eV per atom on average in the coupling's effect on the formation energy.", "The hull is built from a list of measured and predicted phases of these elements, in the same method. Most of those were relaxed by a learned potential and then loosely by DFT, which in a few left the potential's cell as it was.", "In our tests the cohesive energies of 22 transition metals missed by 0.4 eV per atom on average, and a compound carries its elements' errors in proportion.", "Without spin–orbit coupling, which lowers free atoms of Tl, Pb, Bi and Po, the cohesive energy is too high.", "A label such as Tl1 counts that element's sites, in the structure's order.", "Our list of phases has no other structure of this formula, so none was compared.", "The gap in r²SCAN is typically 20 to 30% too narrow, by our tests.", "With spin–orbit coupling a gap in r²SCAN is usually too narrow, so it needn't be nearer the real one than the gap without."], "structure": {"cell": {"a": 5.675, "c": 8.121}, "sites": [["Tl", "1a", 0, 0, 0], ["Tl", "2d", "1/3", "2/3", 0.2311], ["Y", "1b", 0, 0, 0.5], ["P", "2d", "1/3", "2/3", 0.7265], ["O", "2d", "1/3", "2/3", 0.914], ["O", "6i", 0.185, 0.815, 0.6617]], "relaxed_in": "r²SCAN", "before_relaxation": {"source": "a calculated one, made by putting other elements into a structure from the Materials Project or the Crystallography Open Database and relaxing it with the learned potential PET-OMat", "space_group": "P-3m1", "cell": {"a": 5.704, "c": 8.354}, "sites": [["Tl", "1a", 0, 0, 0], ["Tl", "2d", "1/3", "2/3", 0.224], ["Y", "1b", 0, 0, 0.5], ["P", "2d", "1/3", "2/3", 0.7224], ["O", "2d", "1/3", "2/3", 0.9066], ["O", "6i", 0.1844, 0.8156, 0.659]]}}, "values": {"formation_energy_eV_per_atom": -2.327, "energy_above_hull_meV_per_atom": 48, "cohesive_energy_eV_per_atom": 5.17, "band_gap_eV": 3.95, "gap_is_direct": false, "least_direct_gap_eV": 4.02, "density_g_per_cm3": 6.54, "volume_Å3_per_atom": 16.18, "magnetic_order": "none", "formation_energy_with_spin_orbit_eV_per_atom": -2.287, "band_gap_with_spin_orbit_eV": 3.71, "least_direct_gap_with_spin_orbit_eV": 3.77, "dimensions_of_bonding": 3, "is_polar": false, "nearest_neighbours_Å": {"P–O": 1.52, "Y–O": 2.24, "Tl–O": 2.58}, "neighbours": {"Tl1": "12 O (6 at 3.29 and 6 at 3.35 Å) and 6 Tl at 3.78 Å", "Tl2": "7 O (1 at 2.58 and 6 at 2.97 Å) and 3 Tl at 3.78 Å [3 more O at 3.48 Å]", "Y": "6 O at 2.24 Å [YO₆ octahedron]", "P": "4 O (1 at 1.52 and 3 at 1.55 Å)", "O1": "1 P at 1.52 Å and 4 Tl (1 at 2.58 and 3 at 3.35 Å)", "O2": "1 P at 1.55 Å, 1 Y at 2.24 Å and 3 Tl (2 at 2.97 and 1 at 3.29 Å)"}, "shortest_distances_of_other_pairs_Å": {"Tl–P": 3.29, "Tl–Y": 3.94}, "lowest_mixture_of_other_formulas": [{"formula": "Tl3PO4", "space_group": "P6_3", "share_of_atoms": 0.571, "formation_energy_eV_per_atom": -1.68, "structure_is_from": "the Materials Project"}, {"formula": "YPO4", "space_group": "I4_1/amd", "share_of_atoms": 0.429, "formation_energy_eV_per_atom": -3.301, "structure_is_from": "the Materials Project"}], "energy_above_that_mixture_meV_per_atom": 48}, "notes_on_the_results": {"notes": ["Through its 12 O, Tl1 shares faces with 6 Tl and 2 Y, and edges with 6 Tl and 6 P. Through its 7 O, Tl2 shares faces with 3 Tl, edges with 3 Y and 3 P, and corners with 6 Tl and 1 P. Through its 6 O, Y shares faces with 2 Tl, edges with 6 Tl, and corners with 6 P. Through its 4 O, P shares edges with 6 Tl, and corners with 1 Tl and 3 Y.", "The formation energy is relative to hcp Tl, hcp Y (ferromagnetic in r²SCAN, unlike the real metal; the moments lower that metal by about 40 meV per Y atom), black P (measured enthalpies usually start from red P or else from white P, which lies higher) and O₂ molecules.", "No moments survive from a start with parallel spins.", "The band gap is indirect, from a point near k = (0.37, 0.25, 0.5) to L. At their nearest, the two edges' k-points lie 0.28 Å⁻¹ apart. The least direct gap lies at L. Here k is in the reciprocal axes of the conventional cell."]}, "run_times": {"relaxation_and_ground_state": ["The learned potential PET-MAD, first guess at the structure, which DFT may not use (14 atoms): 13 s on 4 vCPUs (Intel Xeon).", "Our DFT code, r²SCAN single point, 2 runs (14 atoms): 5 s (36 k-points) and 14 s (48 k-points, spin-polarised) on 4 vCPUs (Intel Xeon).", "Our DFT code, r²SCAN relaxation (14 atoms, 48 k-points, 6 steps): 12 s on 4 vCPUs (Intel Xeon).", "Our DFT code, r²SCAN relaxation (14 atoms, 240 k-points, 2 steps): 8 s on 16 vCPUs (Intel Xeon).", "Our DFT code, r²SCAN single point with band energies, 4 runs (14 atoms, 48 k-points): from 8 s (bands at 10 k-points) to 14 s (bands at 40 k-points) on 4 vCPUs (Intel Xeon), summing to 42 s.", "Our DFT code, r²SCAN+SOC single point with band energies, 2 runs (14 atoms, 36 k-points): 6 s (bands at 11 k-points) and 12 s (with a search for the band edges over many further k-points) on 16 vCPUs (Intel Xeon).", "Together these used 13 vCPU-minutes."]}}